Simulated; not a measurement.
{"formula": "Ta2AlC", "space_group": "P6_3/mmc", "property": "the elastic constants, and the bulk, shear and Young's moduli", "method": {"name": "small strains, starting from the crystal as relaxed in BLYP", "program": "our DFT code", "run_in": "BLYP", "as_run": ["Our DFT code strained the relaxed crystal, in BLYP."], "in_general": "The cell is strained slightly along each independent direction, its atoms are relaxed, and the elastic constants are read from the stresses, in the ground state's own method and magnetic order. The moduli are Hill's means for a dense polycrystal at 0 K. They say how a perfect crystal gives at first, and nothing of when it yields or breaks. Our DFT code, VASP or ABINIT gives the forces and stresses, and our own scripts fit the constants to them. Outside our DFT code they also relax the atoms, and they correct VASP's stress for its cutoff."}, "notes": ["Our DFT code strained the relaxed crystal, in BLYP."], "values": {"bulk_modulus_in_GPa": 178, "shear_modulus_in_GPa": 109, "Young's_modulus_in_GPa": 272}, "structure": {"cell": {"a": 3.136, "c": 13.992}, "sites": [["Ta", "4f", "1/3", "2/3", 0.5905], ["Al", "2c", "1/3", "2/3", 0.25], ["C", "2a", 0, 0, 0]], "relaxed_in": "BLYP", "starting_structure": "a calculated one from the Materials Project"}, "notes_on_the_results": {"notes": ["Elastic constants in GPa (atoms relaxed under strains of about 2%, x along a and y in the plane of a and b): C₁₁ = 305, C₁₂ = 104, C₁₃ = 121, C₃₃ = 296, C₄₄ = 134.", "A polycrystal, by Hill's mean: bulk modulus 178 GPa, shear modulus 109 GPa, Young's modulus 272 GPa, Poisson's ratio 0.24."]}, "run_times": {"this_calculation": ["Our DFT code, BLYP relaxation in a fixed cell for the elastic constants, 4 runs (8 atoms, 2,420 k-points): from 10 s (3 steps) to 59 s (5 steps) on 16 vCPUs, summing to 1.7 min."]}}